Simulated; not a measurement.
{"formula": "Hf2Ta4C3As3", "space_group": "C2/c", "property": "orbital make-up of the electronic states", "method": {"name": "r²SCAN, with Löwdin's projections of the states", "program": "our DFT code", "known_error": "In our tests on 61 crystals, our DFT code and VASP agreed within 0.05 eV on a centre and 1 point on a share nine times in ten, but another choice of orbitals often changes a share by 10 to 60% of itself, and typically moves a centre by 0.1 eV, or by 0.3 for an early metal's d and 0.7 for a metal's p."}, "notes": ["Our DFT code projects the states on free atoms' orbitals, made orthogonal by Löwdin's method, and our own script averages over energy, so counts and shares are approximate.", "A shell's centre is the mean energy of the middle 80% of its filled states, over all its element's atoms, and its marks are the means around their 10% and 90% points. Its count includes its share of the bonds, so a formally empty shell has one too.", "Energies are from the Fermi level, and states are counted down to −17 eV. A shell may have gaps between its marks, so its centre is a mean and needn't be a level. Weight in a distant band can pull a mark far out, and the centre too.", "Densities of states are of both spins, and are converged to about 5%, except beside narrow peaks and in dips. Those at the Fermi level are averaged over about 0.1 eV, so beside a steep edge they take in its tail.", "The rest of the states lies in shells that aren't named, such as most elements' outer s, or in no orbital, as between the atoms. Most metals' empty p shells aren't projected on, so their neighbours' counts and shares take in part of that weight.", "These states are calculated without spin–orbit coupling, which would split Hf 5d and Ta 5d."], "values": {"filled_shells": {"Hf 5d": {"electrons_per_atom": 3.1, "centre_eV": null, "lower_mark_eV": null, "upper_mark_eV": -1.0}, "Ta 5d": {"electrons_per_atom": 3.9, "centre_eV": -3.84, "lower_mark_eV": null, "upper_mark_eV": -1.0}, "C 2p": {"electrons_per_atom": 3.3, "centre_eV": -4.73, "lower_mark_eV": -6.7, "upper_mark_eV": -3.0}, "As 4s": {"electrons_per_atom": 1.5, "centre_eV": -12.01, "lower_mark_eV": -13.4, "upper_mark_eV": -8.7}, "As 4p": {"electrons_per_atom": 3.7, "centre_eV": -4.02, "lower_mark_eV": -6.6, "upper_mark_eV": -1.5}}, "states_at_the_fermi_level_per_eV_per_atom": 0.22, "mean_states_per_eV_per_atom_in_ranges_from_the_fermi_level": {"−1.5 to 0 eV": 0.33, "−0.3 to 0 eV": 0.21, "0 to 0.3 eV": 0.24, "0 to 1.5 eV": 0.33}, "shares_at_the_fermi_level_percent": {"Ta 5d": 62, "Hf 5d": 19, "As 4p": 9, "C 2p": 6, "As 4s": 1, "the rest": 3}, "states_at_the_fermi_level_per_eV_per_atom_of_its_element": {"Hf 5d": 0.25, "Ta 5d": 0.41, "C 2p": 0.056, "As 4s": 0.009, "As 4p": 0.078}}, "structure": {"cell": {"a": 10.071, "b": 5.821, "c": 12.44, "beta": 105.65}, "sites": [["Hf", "8f", 0.0485, 0.0823, 0.8983], ["Ta", "8f", 0.1143, 0.4153, 0.093], ["Ta", "8f", 0.2197, 0.4176, 0.4071], ["C", "4c", 0.25, 0.25, 0], ["C", "8f", 0.0836, 0.2507, 0.5], ["As", "4e", 0, 0.5733, 0.25], ["As", "8f", 0.1719, 0.0889, 0.2501]], "relaxed_in": "r²SCAN", "starting_structure": "a calculated one from the Open Quantum Materials Database"}, "ground_state": {"method": "r²SCAN", "program": "our DFT code", "energy_above_hull_meV_per_atom": 0, "magnetic_order": "none"}, "notes_on_the_results": {"notes": ["Part of Hf 5d lies far down, among the s bands, which pull its lower mark down to −10.6 eV, and can pull its centre too, which comes out at −4.11 eV, so neither is given as a value.", "Part of Ta 5d lies far down, among the s bands, which pull its lower mark down to −9.4 eV, so that isn't given as a value.", "Within 1.5 eV of the Fermi level the density of states, per eV and atom and averaged over about 0.1 eV, is highest (0.58) at −1.20 eV. It stays above half of that from −2.03 to −0.83 eV, which reaches beyond those 1.5 eV. Within 1.5 eV of the Fermi level it is lowest (0.15) at −0.45 eV."]}, "run_times": {"this_property": ["Our DFT code, r²SCAN single point with density of states (24 atoms, 147 k-points, 1,014-point k-mesh for the density of states): 1.8 min on 16 vCPUs (AMD EPYC)."]}}